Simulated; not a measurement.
{"formula": "ScNpZrO6", "space_group": "P4_2nm", "property": "magnetic ground state among collinear orders", "method": {"name": "r²SCAN", "program": "dft", "known_error": "On compounds of Ce, Yb and the actinides in our tests, it told rightly whether a magnet has a net moment or is an antiferromagnet in 29 of 41, and gave moments to 30 of 43 that have no magnetic order."}, "notes": ["The moments are spins alone, and a site's is that within a sphere whose radius is about 0.4 of its atom's shortest bond.", "A label such as O2 counts that element's sites, in the structure's order.", "The values with spin–orbit coupling rest on a further run, with no atom moved and the spins started along c. All the others leave it out. A small change in an actinide's spin doesn't show that the coupling matters little.", "A partly filled 5f shell has several states in r²SCAN, and a calculation can end in one that is up to 0.1 eV per atom above the lowest, with another gap and another ranking of the magnetic orders.", "The moments on neptunium are the spins alone, without the orbital moment, which opposes the spin and is usually as large or larger. The real moments on neptunium, and their order, may be quite different, or they may vanish.", "r²SCAN puts the filled 5f levels of neptunium too high and the empty ones too low, so the real gap may be much wider than r²SCAN's, as it was by 1.5 to 2 eV in our tests of three dioxides.", "With spin–orbit coupling a gap in r²SCAN is usually too narrow, so it needn't be nearer the real one than the gap without."], "caution": "Some of these results are doubtful; see the notes after them.", "values": {"magnetic_order": "ferromagnetic", "kind_of_order_is_decided_in_this_method": false, "net_moment_μB_per_formula_unit": 2.0, "magnetisation_T": 0.2, "site_moments_μB": {"Np": 1.83, "O2": -0.05, "O3": -0.05}, "with_spin_orbit": {"sizes_of_spin_moments_μB": {"Np": 1.72}, "net_spin_moment_μB_per_formula_unit": 1.91}, "without_it_on_the_same_k_points": {"sizes_of_spin_moments_μB": {"Np": 1.83}, "net_spin_moment_μB_per_formula_unit": 2.0}, "list_of_orders": [{"order": "spins opposed in all of the Np–Np pairs at 4.92 Å and half at 6.04 Å", "energy_meV_per_magnetic_atom": -0.1}, {"order": "parallel spins", "energy_meV_per_magnetic_atom": 0}, {"order": "spins opposed in half of the Np–Np pairs at 4.92 Å and half at 6.04 Å", "energy_meV_per_magnetic_atom": 0.4}, {"order": "spins opposed in none of the Np–Np pairs at 4.92 Å and half at 6.04 Å", "energy_meV_per_magnetic_atom": 0.6}]}, "structure": {"cell": {"a": 4.922, "c": 9.864}, "sites": [["Sc", "2a", 0, 0, 0], ["Np", "2a", 0, 0, 0.3358], ["Zr", "2a", 0, 0, 0.6732], ["O", "4c", 0.1873, 0.1873, 0.8351], ["O", "4c", 0.1909, 0.1909, 0.5041], ["O", "4c", 0.1934, 0.1934, 0.1687]], "relaxed_in": "r²SCAN", "starting_structure": "a calculated one from the Alexandria database"}, "ground_state": {"method": "r²SCAN", "program": "dft", "energy_above_hull_meV_per_atom": 55}, "notes_on_the_results": {"notes": ["By their coarse meshes of k-points, the list's energies can be several meV off.", "The magnetic order is undecided, since the lowest states are too close to rank with confidence. One of them has opposed spins and no net moment, and the values are for another.", "No state is clearly lower than this one, of those found from eight collinear starts. The list's distances and energies, per Np, are from rougher runs with fewer k-points, on the structure relaxed from parallel spins. With the full k-points, and relaxed only where that promised a gain, the best other state lies 0.1 meV per Np lower. That is so slight that parallel spins are shown by convention. The gap depends on the order: in r²SCAN and on the same k-points, another state, with opposed spins and no net moment, has a gap that is 0.09 eV wider. In the rougher runs, an opposed order at +1.2 meV per Np has a gap in r²SCAN that is 0.15 eV wider than parallel spins'. The list leaves out further states, from +1.2 up.", "A run with spin–orbit coupling can settle in several states, so it was started both afresh and from the saved density of a run without the coupling. The start from the density gives the values with the coupling, since it ended 47 meV per Np atom below the fresh start, which had a gap of 0.66 eV. These starts can't rule out a still lower state. Each run that read the density was on the DFT code, and its time includes a repeat of the run that saved it."]}}